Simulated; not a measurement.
{"formula": "AgZnPO4", "space_group": "P2_1/c", "property": "relaxed structure and formation energy", "method": {"name": "r²SCAN", "program": "dft", "known_error": "On oxides and halides in our tests, it missed measured formation enthalpies by 0.07 eV per atom and volumes by 1% on average. Its competing phases and elements may have used one too. Put on one zero, their energies agreed within 0.13 meV per atom in nine of ten, but about one magnetic run in fifty ended in another state."}, "notes": ["A learned potential took the relaxation's first steps, and DFT finished it. No distortion of lower symmetry was looked for, except any that an order of spins or orbitals brings, so the crystal may be unstable against one.", "The hull is built from a list of measured and predicted phases of these elements, in the same method. Most of those were relaxed by a learned potential and then loosely by DFT, which in a few left the potential's cell as it was.", "In our tests the cohesive energies of 22 transition metals missed by 0.4 eV per atom on average, and a compound carries its elements' errors in proportion.", "A label such as O1 counts that element's sites, in the structure's order.", "The formation energy is relative to fcc Ag, hcp Zn, black P (measured enthalpies usually start from red P or else from white P, which lies higher) and O₂ molecules.", "r²SCAN puts Cu's and Ag's filled d levels too high, so such a compound's gap is typically 0.8 to 1.5 eV too narrow, and can close."], "structure": {"cell": {"a": 5.119, "b": 10.447, "c": 8.871, "beta": 124.08}, "sites": [["Ag", "4e", 0.1705, 0.1058, 0.4843], ["Zn", "4e", 0.3429, 0.6579, 0.5262], ["P", "4e", 0.3853, 0.1059, 0.2066], ["O", "4e", 0.0709, 0.1221, 0.1905], ["O", "4e", 0.3509, 0.671, 0.1155], ["O", "4e", 0.351, 0.1645, 0.0377], ["O", "4e", 0.4771, 0.5371, 0.7237]], "relaxed_in": "r²SCAN", "before_relaxation": {"source": "a measured one from the Crystallography Open Database", "space_group": "P2_1/c", "cell": {"a": 5.166, "b": 10.418, "c": 8.942, "beta": 124.99}, "sites": [["Ag", "4e", 0.181, 0.1087, 0.4785], ["Zn", "4e", 0.3349, 0.6592, 0.5255], ["P", "4e", 0.3989, 0.1045, 0.2085], ["O", "4e", 0.0848, 0.1219, 0.1882], ["O", "4e", 0.3379, 0.668, 0.1109], ["O", "4e", 0.3704, 0.1642, 0.0436], ["O", "4e", 0.4868, 0.5386, 0.7252]]}}, "values": {"formation_energy_eV_per_atom": -1.8, "energy_above_hull_meV_per_atom": 0, "cohesive_energy_eV_per_atom": 4.53, "band_gap_eV": 2.26, "gap_is_direct": false, "least_direct_gap_eV": 2.33, "density_g_per_cm3": 4.53, "volume_Å3_per_atom": 14.03, "magnetic_order": "none", "dimensions_of_bonding": 3, "is_polar": false, "nearest_neighbours_Å": {"P–O": 1.53, "Zn–O": 1.94, "Ag–O": 2.29}, "neighbours": {"Ag": "4 O at 2.29 to 2.52 Å and 1 Ag at 2.92 Å [AgO₄, with angles of 88 to 145°]", "Zn": "4 O (2 at 1.94 and 2 at 1.95 Å) [ZnO₄ tetrahedron, angles 104 to 114°]", "P": "4 O (1 at 1.53, 1 at 1.54 and 2 at 1.55 Å)", "O1, O2, O3 and O4": "1 P at 1.53 to 1.55 Å, 1 Zn at 1.94 to 1.95 Å (P–O–Zn 127 to 129°) and 1 Ag at 2.29 to 2.52 Å"}, "shortest_distances_of_other_pairs_Å": {"Ag–Zn": 3.55, "Zn–Zn": 3.81}, "lowest_mixture_of_other_formulas": [{"formula": "Zn3(PO4)2", "space_group": "C2/c", "share_of_atoms": 0.619, "formation_energy_eV_per_atom": -2.133, "structure_is_from": "the Materials Project"}, {"formula": "Ag3PO4", "space_group": "C2/c", "share_of_atoms": 0.381, "formation_energy_eV_per_atom": -1.234, "structure_is_by_analogy": true}], "energy_above_that_mixture_meV_per_atom": -9}, "measured": ["Measured at an unlisted temperature: a = 5.166 Å, b = 10.418 Å, c = 8.942 Å and β = 124.99° (Assani et al., Acta Crystallographica E, 2010; COD 2228075). The relaxed volume is 0.3% smaller. In the measured cell, the relaxed fractional coordinates put every atom within 0.10 Å of its measured place.", "Measured: volume 14.08 Å³/atom (296 K, diffraction)."], "notes_on_the_results": {"notes": ["Through its 4 O, Ag shares corners with 4 Zn and 4 P. Through its 4 O, Zn shares corners with 4 Ag and 4 P. Through its 4 O, P shares corners with 4 Ag and 4 Zn.", "The Ag₃PO₄ in the mixture lies 12 meV per atom below a measured form, which is in space group P-43n (COD 1007043).", "An estimate puts this formula's other structure higher. It rests on a stored DFT result in the DFT code's r²SCAN+rVV10, shifted by a fit to the scale of the DFT code's r²SCAN. Only the shift depends on a structure that a learned potential relaxed. The nearest is in space group P1, and is estimated to lie about 15 meV per atom higher.", "The relaxed crystal is itself among the listed phases, one from the Materials Project, and the Materials Project or the COD lists a sample in its space group.", "No moments survive from a start with parallel spins.", "The band gap is indirect, from the zone-boundary point k = (0.5, 0, 0) to Γ. The least direct gap lies at Γ. Here k is in the reciprocal axes of the conventional cell."]}, "run_times": {"relaxation_and_ground_state": ["r²SCAN single point, 2 runs (28 atoms): 15 s (36 k-points, spin-polarised) and 16 s (108 k-points) on 16 vCPUs (AMD EPYC).", "r²SCAN relaxation (28 atoms, 36 k-points, 5 steps): 15 s on 16 vCPUs (AMD EPYC).", "r²SCAN single point with band energies, 2 runs (28 atoms, 36 k-points): 12 s (bands at 20 k-points) and 18 s (bands at 77 k-points) on 16 vCPUs (AMD EPYC).", "Together these used 20 vCPU-minutes."]}}